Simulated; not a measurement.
{"formula": "AcAgMo2O8", "space_group": "P-3m1", "property": "band gap", "method": {"name": "HSE06, without phonons or spin–orbit coupling, but for the values that name the coupling", "program": "our DFT code"}, "notes": ["The change that spin–orbit coupling makes to the gap is from HSE06 made self-consistent with it."], "structure": {"cell": {"a": 6.145, "c": 6.817}, "sites": [["Ag", "1a", 0, 0, 0], ["Ac", "1b", 0, 0, 0.5], ["Mo", "2d", "1/3", "2/3", 0.1699], ["O", "2d", "1/3", "2/3", 0.919], ["O", "6i", 0.1743, 0.8257, 0.2561]], "relaxed_in": "r²SCAN", "starting_structure": "a calculated one from the Alexandria database"}, "values": {"band_gap_eV": 4.81, "gap_type": "indirect, but nearly direct", "valence_top_at": "A", "conduction_bottom_at": "M", "least_direct_gap_eV": 4.84, "least_direct_gap_at": "A", "band_gap_with_spin_orbit_eV": 4.75, "gap_type_with_spin_orbit": "direct, or nearly so", "least_direct_gap_with_spin_orbit_eV": 4.75}, "ground_state": {"method": "r²SCAN", "program": "our DFT code", "energy_above_hull_meV_per_atom": 80, "band_gap_eV": 3.61, "band_gap_with_spin_orbit_eV": 3.55, "magnetic_order": "none"}, "repeats": [{"of": "relaxation and ground state", "report": ["VASP relaxed AcAgMo₂O₈ again in r²SCAN, from our DFT code's structure but with its own starting spins, with VASP's own PAW files and energies of the elements. Our DFT code's values are in brackets.", "It has space group P-3m1, with a = 6.144 Å (6.145 Å), c = 6.815 Å (6.817 Å), and no atom shifted by more than 0.004 Å within the cell.", "Formation energy: −2.264 eV per atom (−2.255).", "Volume: 18.57 Å³ per atom (18.58).", "Gap in HSE06: 4.80 eV (4.81).", "Gap in r²SCAN: 3.60 eV (3.61).", "For the gap, VASP ran HSE06 on a coarse k-mesh. Its gap is corrected by the change in our DFT code's from that mesh to the ground state's, which is under 0.01 eV."], "run_times": {"this_calculation": ["The learned potential PET-OMat, finite-difference Hessian to precondition DFT's relaxation (12 atoms): 10 s on 4 vCPUs (AMD EPYC).", "Our DFT code, HSE06 single point with band energies (12 atoms, 18 k-points, bands at 2 k-points): 15 s on 16 vCPUs (Intel Xeon)."]}}], "notes_on_the_results": {"on_the_method": {"known_error": "In our tests on 35 oxides of early transition metals to which it gave over 4 eV, HSE06's gap was always wider than the measured one, mostly an edge of absorption, by 1.0 eV on average."}}, "run_times": {"this_property": ["Our DFT code, HSE06 single point with band energies, 2 runs (12 atoms): 15 s (18 k-points, bands at 1 k-point) and 35 s (3×3×3 k-mesh, bands at 4 k-points) on 16 vCPUs (Intel Xeon).", "Our DFT code, HSE06+SOC single point with band energies (12 atoms, 18 k-points, bands at 1 k-point): 2.2 min on 32 vCPUs (Intel Xeon).", "Together these used 85 vCPU-minutes."]}}